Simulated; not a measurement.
{"material": "amorphous Al₀.₅Si₀.₅O₀.₇N₀.₇ on GaN", "family": "amorphous insulators on GaN and silicon carbide", "design": {"channel": "GaN", "host": "Al", "guest": "Si", "share": 0.5, "nitrogen": 0.5}, "what": "one cell of amorphous Al₀.₅Si₀.₅O₀.₇N₀.₇", "formula": "Al26N36O37Si26", "method": "Quenched from the melt with the learned potential PET-MAD, which also gave the vibrations, and relaxed with its cell in r²SCAN (our DFT code). The gap with vibrations is from one snapshot, so its difference from the gap at rest is noisy. A gap is at Γ. It passes over one filled level for every 20 anions, and up to as many empty ones that are spread over fewer than ten atoms. The optical permittivity is from r²SCAN in VASP.", "check_against_measurements": {"summary": "Barriers for holes were compared with 18 photoemission values from three groups, mostly of simple oxides on GaN. A change of insulator within one group's values was 0.63 eV off, against 1.03 eV for predicting no change, but among the metal oxides alone it was hardly better than predicting no change. Barriers for electrons failed the same check (1.6 eV off, no better than no change), and oxynitrides, the interface's own dipole and the other properties are unchecked.", "properties": {"barrier for holes": {"bar": "missed, with an error in a change of 0.63 eV, where 0.5 was allowed and predicting no change gives 1.03", "least_change_taken_as_resolved": "0.65 eV"}}, "failed": {"barrier for electrons": "an error in a change of 1.63 eV, against a bar of 0.50 and 1.60 for predicting no change"}}, "known_limit": "Against 12 measured cases on GaN and SiC, ten of this method's conduction edges were within about 0.8 eV, as often high as low. MgO's was about 3 eV too low, and that of an oxide of Al and Ti 1.5 eV too high. So a change in the barrier for electrons between insulators was no better than predicting none.", "caveats": ["By our own rule, a cell is partly crystallised if its cations' strongest Bragg peak is over half a perfect crystal's. Glassy ones have 0.15 to 0.4 of it, and some lie between.", "The hybrid's gaps of these glasses can miss those of real films by about 2 eV either way. Silica's is 9.9 eV against a measured 8.9 (Afanas'ev and Stesmans, 2000), and MgO's barriers on GaN are 2.3 eV for holes and 0.1 for electrons, against a measured 1.2 and 2.8 (Supardan and colleagues, 2019)."], "quench_ps": 13.8, "partly_crystallised": false, "density_g_cm3": 2.523, "optical_permittivity_zz": 2.951, "gap_ev": {"r2scan": 3.911, "hse06": 4.812, "dielectric_dependent_pbe0": 6.333, "dielectric_dependent_pbe0_with_vibrations": 6.119}, "cations": {"Al": {"anions_around": 4.115, "median_bond_angstrom": 1.848}, "Si": {"anions_around": 3.923, "median_bond_angstrom": 1.695}}, "largest_force_left_ev_angstrom": 0.023, "structure_from_learned_potential": {"lattice_angstrom": [[11.843, 0.0, 0.0], [0.0, 11.843, 0.0], [0.0, 0.0, 11.843]], "sites_fractional": [["Al", 0.6721, 0.1127, 0.5129], ["N", 0.4789, 0.4884, 0.9755], ["O", 0.2547, 0.7853, 0.8313], ["N", 0.9398, 0.0907, 0.2531], ["Si", 0.0289, 0.24, 0.0264], ["Al", 0.1959, 0.6807, 0.9146], ["O", 0.5467, 0.2274, 0.2224], ["Si", 0.4968, 0.3518, 0.5371], ["Si", 0.4554, 0.1151, 0.4904], ["Al", 0.8223, 0.6949, 0.6643], ["Si", 0.2497, 0.8453, 0.7095], ["N", 0.6344, 0.4073, 0.7943], ["N", 0.5601, 0.2286, 0.4943], ["O", 0.9652, 0.4491, 0.7572], ["Si", 0.9238, 0.3796, 0.6433], ["Al", 0.5727, 0.8192, 0.86], ["Si", 0.6073, 0.4404, 0.9374], ["N", 0.1203, 0.224, 0.1372], ["Al", 0.2321, 0.1825, 0.4261], ["Si", 0.1537, 0.8005, 0.4797], ["N", 0.7217, 0.1677, 0.8031], ["Si", 0.7977, 0.1219, 0.2559], ["N", 0.2219, 0.5206, 0.5935], ["N", 0.4995, 0.1978, 0.8098], ["N", 0.7608, 0.0401, 0.1427], ["O", 0.0722, 0.8962, 0.4284], ["N", 0.3233, 0.4018, 0.1692], ["Si", 0.8869, 0.3605, 0.2178], ["N", 0.5018, 0.7036, 0.9242], ["O", 0.1338, 0.1124, 0.3312], ["Si", 0.4112, 0.5981, 0.9054], ["O", 0.0893, 0.6755, 0.4431], ["N", 0.2892, 0.5758, 0.9856], ["Si", 0.2426, 0.5324, 0.7351], ["N", 0.38, 0.3271, 0.6186], ["O", 0.8756, 0.7202, 0.8117], ["O", 0.4413, 0.7482, 0.2695], ["O", 0.2739, 0.8034, 0.4156], ["N", 0.5842, 0.4596, 0.5718], ["Al", 0.8388, 0.7806, 0.9463], ["Si", 0.229, 0.2884, 0.8674], ["O", 0.8275, 0.691, 0.3341], ["N", 0.3699, 0.1331, 0.3785], ["Si", 0.8327, 0.1465, 0.7126], ["Al", 0.6345, 0.2685, 0.3284], ["Al", 0.118, 0.8051, 0.142], ["Si", 0.1214, 0.6154, 0.3162], ["Al", 0.317, 0.4565, 0.3096], ["Al", 0.0457, 0.9845, 0.3168], ["Si", 0.3116, 0.7435, 0.2952], ["O", 0.6658, 0.834, 0.3517], ["N", 0.9019, 0.9136, 0.9705], ["O", 0.1859, 0.9642, 0.7204], ["O", 0.2472, 0.8168, 0.1995], ["O", 0.3698, 0.1538, 0.1127], ["O", 0.0605, 0.4989, 0.3317], ["Al", 0.6277, 0.6587, 0.0119], ["N", 0.2615, 0.6065, 0.3046], ["N", 0.71, 0.1051, 0.3649], ["Al", 0.0691, 0.5688, 0.5633], ["Al", 0.4633, 0.1992, 0.9896], ["O", 0.6526, 0.6762, 0.1627], ["N", 0.7093, 0.5239, 0.9865], ["N", 0.5635, 0.0704, 0.9913], ["O", 0.7933, 0.4129, 0.6226], ["Al", 0.2702, 0.2651, 0.1155], ["Al", 0.4443, 0.1218, 0.2395], ["O", 0.6346, 0.4148, 0.3531], ["Al", 0.6125, 0.9737, 0.3534], ["Al", 0.2233, 0.0912, 0.666], ["N", 0.8585, 0.4945, 0.1842], ["N", 0.5365, 0.9942, 0.2212], ["O", 0.7817, 0.2675, 0.2443], ["O", 0.9201, 0.2485, 0.682], ["Si", 0.2963, 0.4148, 0.5294], ["N", 0.6173, 0.6388, 0.4082], ["Si", 0.6197, 0.0355, 0.1146], ["O", 0.92, 0.3236, 0.0789], ["Al", 0.5781, 0.7242, 0.283], ["Al", 0.4788, 0.952, 0.6405], ["N", 0.2672, 0.1863, 0.7802], ["Si", 0.7322, 0.7285, 0.4243], ["Si", 0.0476, 0.1903, 0.2543], ["O", 0.692, 0.7854, 0.9471], ["O", 0.0313, 0.9168, 0.181], ["Al", 0.9153, 0.0024, 0.1056], ["N", 0.4216, 0.444, 0.4351], ["Al", 0.0003, 0.6328, 0.0699], ["Al", 0.599, 0.063, 0.8402], ["O", 0.1667, 0.7797, 0.6133], ["Al", 0.7975, 0.6356, 0.2013], ["N", 0.3935, 0.0934, 0.6223], ["Al", 0.9744, 0.6057, 0.7943], ["O", 0.1658, 0.151, 0.5496], ["N", 0.3271, 0.3116, 0.9713], ["N", 0.9698, 0.1145, 0.9994], ["O", 0.0959, 0.7377, 0.0113], ["Si", 0.935, 0.0257, 0.8992], ["O", 0.0586, 0.6761, 0.2083], ["O", 0.7783, 0.7661, 0.5447], ["Si", 0.5762, 0.5074, 0.4349], ["O", 0.6016, 0.3006, 0.9684], ["O", 0.9587, 0.6346, 0.6404], ["O", 0.7133, 0.6046, 0.7005], ["N", 0.1295, 0.5934, 0.8034], ["Si", 0.3916, 0.2087, 0.7131], ["N", 0.0953, 0.3022, 0.9196], ["O", 0.8671, 0.7028, 0.0783], ["N", 0.9879, 0.3064, 0.3141], ["Al", 0.8493, 0.4722, 0.0271], ["O", 0.3682, 0.575, 0.7729], ["O", 0.7842, 0.0947, 0.5984], ["Al", 0.0728, 0.444, 0.8668], ["O", 0.2168, 0.4062, 0.7909], ["Si", 0.0646, 0.3855, 0.4094], ["N", 0.0076, 0.4227, 0.5342], ["N", 0.5517, 0.0018, 0.4991], ["Si", 0.6822, 0.4754, 0.6752], ["O", 0.3727, 0.8524, 0.6516], ["Si", 0.6254, 0.269, 0.8263], ["Si", 0.3493, 0.4498, 0.0363], ["N", 0.213, 0.3526, 0.4167], ["O", 0.917, 0.05, 0.7696], ["N", 0.9749, 0.5325, 0.9565], ["N", 0.5715, 0.9344, 0.7642]]}, "structure_after_r2scan": {"lattice_angstrom": [[11.783, 0.157, 0.12], [0.157, 12.097, 0.248], [0.12, 0.248, 11.682]], "sites_fractional": [["Al", 0.6786, 0.1107, 0.5114], ["N", 0.4767, 0.484, 0.9685], ["O", 0.2552, 0.782, 0.8293], ["N", 0.9454, 0.0966, 0.2521], ["Si", 0.0278, 0.2364, 0.0261], ["Al", 0.1914, 0.6783, 0.9105], ["O", 0.5529, 0.2266, 0.224], ["Si", 0.4998, 0.3499, 0.535], ["Si", 0.4598, 0.119, 0.4923], ["Al", 0.8161, 0.6923, 0.6639], ["Si", 0.2533, 0.8479, 0.7069], ["N", 0.6394, 0.4022, 0.7937], ["N", 0.5653, 0.2312, 0.4848], ["O", 0.9614, 0.4536, 0.7607], ["Si", 0.926, 0.3818, 0.6502], ["Al", 0.5696, 0.82, 0.8638], ["Si", 0.6078, 0.4365, 0.9361], ["N", 0.1213, 0.2223, 0.136], ["Al", 0.2323, 0.1848, 0.4294], ["Si", 0.1606, 0.7963, 0.475], ["N", 0.7257, 0.1657, 0.8109], ["Si", 0.8009, 0.1198, 0.2612], ["N", 0.2225, 0.5204, 0.5895], ["N", 0.5025, 0.1994, 0.8119], ["N", 0.7649, 0.0516, 0.1421], ["O", 0.0803, 0.8945, 0.4232], ["N", 0.3194, 0.3981, 0.1672], ["Si", 0.886, 0.3574, 0.2232], ["N", 0.5041, 0.6974, 0.9172], ["O", 0.1366, 0.1128, 0.337], ["Si", 0.4118, 0.5978, 0.8999], ["O", 0.0921, 0.6766, 0.4433], ["N", 0.2879, 0.575, 0.9824], ["Si", 0.2437, 0.5348, 0.7316], ["N", 0.382, 0.3255, 0.6184], ["O", 0.8688, 0.7205, 0.8116], ["O", 0.4373, 0.7412, 0.2421], ["O", 0.2806, 0.7906, 0.4062], ["N", 0.5849, 0.4543, 0.5679], ["Al", 0.8366, 0.7856, 0.9476], ["Si", 0.2283, 0.2908, 0.8677], ["O", 0.8183, 0.6776, 0.3395], ["N", 0.3719, 0.1378, 0.3826], ["Si", 0.8371, 0.1537, 0.7163], ["Al", 0.6293, 0.2871, 0.3233], ["Al", 0.1057, 0.8034, 0.1362], ["Si", 0.1186, 0.6156, 0.3161], ["Al", 0.3139, 0.4548, 0.3055], ["Al", 0.0503, 0.9871, 0.3133], ["Si", 0.309, 0.7357, 0.2811], ["O", 0.6584, 0.8279, 0.3471], ["N", 0.899, 0.9167, 0.9715], ["O", 0.1901, 0.966, 0.7221], ["O", 0.2363, 0.8111, 0.1903], ["O", 0.3731, 0.1573, 0.1173], ["O", 0.0578, 0.5021, 0.3355], ["Al", 0.6285, 0.6531, 0.0098], ["N", 0.2587, 0.6026, 0.2961], ["N", 0.7271, 0.0764, 0.3728], ["Al", 0.0671, 0.5657, 0.5637], ["Al", 0.4637, 0.2004, 0.9891], ["O", 0.6506, 0.6683, 0.1623], ["N", 0.7067, 0.5173, 0.9856], ["N", 0.5645, 0.0733, 0.996], ["O", 0.7959, 0.4107, 0.6179], ["Al", 0.2695, 0.2655, 0.1159], ["Al", 0.4489, 0.1253, 0.2439], ["O", 0.6271, 0.4291, 0.3401], ["Al", 0.6194, 0.9694, 0.3601], ["Al", 0.2264, 0.0947, 0.673], ["N", 0.8559, 0.4892, 0.1863], ["N", 0.5407, 0.9994, 0.2294], ["O", 0.7806, 0.2663, 0.2611], ["O", 0.9254, 0.2544, 0.698], ["Si", 0.2963, 0.414, 0.5288], ["N", 0.6016, 0.6421, 0.4115], ["Si", 0.6239, 0.0413, 0.1197], ["O", 0.9166, 0.3177, 0.0833], ["Al", 0.5725, 0.7254, 0.2776], ["Al", 0.4823, 0.957, 0.6468], ["N", 0.2675, 0.1871, 0.7862], ["Si", 0.7202, 0.7223, 0.4259], ["Si", 0.0503, 0.1923, 0.2584], ["O", 0.6886, 0.7848, 0.9513], ["O", 0.0263, 0.918, 0.1811], ["Al", 0.9157, 0.0061, 0.1056], ["N", 0.4208, 0.4451, 0.4326], ["Al", 0.997, 0.6296, 0.0703], ["Al", 0.6023, 0.0636, 0.8449], ["O", 0.1754, 0.7851, 0.6109], ["Al", 0.7936, 0.6279, 0.205], ["N", 0.3968, 0.0983, 0.6279], ["Al", 0.9708, 0.6078, 0.7954], ["O", 0.1666, 0.1592, 0.5572], ["N", 0.3275, 0.3129, 0.9692], ["N", 0.9755, 0.1126, 0.9949], ["O", 0.0883, 0.7349, 0.0068], ["Si", 0.938, 0.0269, 0.8977], ["O", 0.0501, 0.6765, 0.2089], ["O", 0.7647, 0.7646, 0.5442], ["Si", 0.5664, 0.5109, 0.4317], ["O", 0.5994, 0.2985, 0.9718], ["O", 0.9553, 0.6355, 0.6383], ["O", 0.7122, 0.5965, 0.6958], ["N", 0.1278, 0.5948, 0.7991], ["Si", 0.3933, 0.2092, 0.7168], ["N", 0.0927, 0.3046, 0.9187], ["O", 0.8627, 0.6987, 0.0786], ["N", 0.9922, 0.3082, 0.3179], ["Al", 0.8486, 0.4695, 0.0281], ["O", 0.3688, 0.5759, 0.7666], ["O", 0.79, 0.1198, 0.5973], ["Al", 0.0732, 0.4469, 0.8674], ["O", 0.2179, 0.4096, 0.7904], ["Si", 0.0657, 0.3866, 0.4117], ["N", 0.0116, 0.4225, 0.5393], ["N", 0.556, 0.0066, 0.5056], ["Si", 0.6829, 0.4716, 0.6706], ["O", 0.3789, 0.8586, 0.651], ["Si", 0.6281, 0.267, 0.8305], ["Si", 0.3474, 0.4478, 0.0314], ["N", 0.2152, 0.3544, 0.4169], ["O", 0.9219, 0.0512, 0.765], ["N", 0.975, 0.5326, 0.9589], ["N", 0.5728, 0.94, 0.772]]}, "run_times": ["r²SCAN and HSE06 on the channel's crystal in our DFT code (4 atoms): 11 s on 16 vCPUs (Intel Xeon).", "melt, quench and vibrations of the glass with PET-MAD, 6 runs (125 atoms): 3,149 to 3,242 s each on 4 vCPUs (AMD EPYC).", "r²SCAN relaxation of the glass in our DFT code, 6 runs (125 atoms): 119 to 479 s each on 16 vCPUs (AMD EPYC).", "levels of the glass in our DFT code, once with HSE06 and twice with dielectric-dependent PBE0, 6 runs (125 atoms): 176 to 347 s each on 16 vCPUs (AMD EPYC, Intel Xeon).", "melt and quench of the insulator on the channel with PET-MAD, 10 runs (314 atoms): 801 to 1,731 s each on 16 vCPUs (AMD EPYC, Intel Xeon).", "r²SCAN relaxation of the stack in our DFT code, 10 runs (404 atoms): 348 to 858 s each on 16 vCPUs (AMD EPYC)."]}